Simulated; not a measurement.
{"property": "capture of carriers at a defect's level", "host": "β-Ga₂O₃", "formula": "Ga2O3", "space_group": "C2/m", "defect": "C on a site of O next to a vacancy of O", "symbol": "C_O–v_O", "level": "(-1/-2)", "lies_on": "site 1 of O's 3 kinds (3 Ga at a mean 1.91 Å in the crystal) and site 2 of O's 3 kinds (4 Ga at a mean 2.01 Å in the crystal)", "method": "Every value is calculated by DFT, and not measured, in our plane-wave PAW DFT code. Each is under its method's name: the screened hybrid HSE06; DD-r²SCAN, which is r²SCAN with a share of 1/ε∞ = 0.265 of unscreened exact exchange; the middle-range hybrid HISS; or plain r²SCAN, whose gap is too narrow. The cell has 170 sites, on r²SCAN's lattice, with one mean-value k-point and smooth cutoffs centred on 510 eV (HSE06 and HISS) and 540 eV (DD-r²SCAN and r²SCAN). Each charge's start came from a search of many sites, shapes and spins in r²SCAN and HSE06, on an earlier build. HSE06 relaxed those starts. To find two states that a downhill path joins, one charge's structure is then given the other charge and relaxed. Each method relaxed both states at those spins, and followed each along the line through the minima, with closed shells kept unpolarised. Lower electronic states were searched for at both minima's structures, and not at the other points. The points take a looser SCF tolerance than the default, which moved a test's energy by under 0.2 meV. Where the carrier leaves its orbital on the defect, the difference of the two curves is extended as a straight line. Levels have Kumagai and Oba's correction (Phys. Rev. B 89, 195205), and count from that method's own band edges. The ions beyond the cell are added, as a second vibration that a point charge displaces, to the relaxation energies, Huang–Rhys factors, light, barriers and cross-sections. Cross-sections follow Alkauskas, Yan and Van de Walle (Phys. Rev. B 90, 075202), on each method's anharmonic curves. All take HSE06's electron–phonon coupling with the bands within 26 meV of the edge, uncorrected for the cell's charge, and a point charge's Sommerfeld factor at HSE06's harmonic mean mass. That analysis is by our own code. There is no spin–orbit coupling, dispersion term, vibrational entropy or narrowing of the gap by vibrations.", "lab_check": {"result": "This kind missed most of the marks that were set before it was compared with measurements. Only its levels passed. The figures are HSE06's, mostly for Si, Ge and GaN, and no gate oxide or silicon nitride was checked.", "levels": "Passed in HSE06 and DD-r²SCAN, and missed in the other two. 55 of 57 were found, and missed by 0.13 eV on average (10% of the gap), and by up to 0.67. DD-r²SCAN's missed by 0.13, HISS's by 0.18 and r²SCAN's by 0.28. Differences within a host missed by 0.14 eV, which is 90% of their mean size, though those over 0.2 eV had the right sign in 93% of pairs. The only three in oxides (Ga₂O₃ and ZnO) were all about 0.4 eV too shallow (34 to 71% of their depth). HSE06's gaps of GaN and AlN are 8% too narrow, and the other hybrids' 5 to 16% too wide. Oxides' gaps may be further off.", "relaxation_energies": "Missed. 20 were too large by 0.17 eV on average (53% of the measured mean), as an offset and not a factor, and the other hybrids' were larger still. In GaN about 0.07 eV of that comes from how the measured ones are defined. Changes within a host were good to 28%, and those over 0.1 eV had the right sign in 96% of pairs. Ten phonon energies were 37% too low, largely as they leave out the ions beyond the cell.", "light": "Missed. All 16 energies were too low, by 0.45 eV on average (17%; DD-r²SCAN's missed by 12% and HISS's by 11%) and by up to 1.3 in ZnO, though changes over 0.2 eV within a host all had the right sign. Ten widths in GaN were within 11% on average, but their order was unreliable.", "cross_sections": "Missed badly. 30 of 44 got a value. The 16 that release under three times their relaxation energy were off by a median factor of 10, and by up to 10⁵. The other 14 were off by a median factor of about 6,000, and by up to 10¹⁰ or more, nearly all too low, as were all 7 at attractive centres.", "barriers": "Missed. The cross-sections' own had a value for only 11, which missed by 0.02 eV on average, or as much as their size. Of the 16 classical barriers on the curves, 8 were under 0.1 eV, and the rest were 0.12 to 2.3 eV. So a high barrier or a small cross-section here doesn't show that the real capture is slow."}, "known_error": "A random sample, of 69 levels of 25 defects, was repeated in HSE06 in a cell about twice as large, at one k-point. In gaps over 2 eV the levels moved by 0.3% of the gap on average, the relaxation energies by 1.5% of their mean and the barriers by 5% of theirs. In narrower gaps those were 1.3%, 7% and 27%, the last mostly in a few cases. Cross-sections typically moved under twofold, but at worst by over 10⁵ (in Ge). By the later, fuller set of those repeats, about one in nine distances between the minima, and one in seven Huang–Rhys factors, moved by 10% or more. Searching 26 crossings in all coordinates changed their barriers by about 20% of their mean, and lowered 5 by over 0.1 eV. In a small cell, VASP's HSE06 repeated 172 sums of the two relaxation energies to 0.3% of their mean in the wider gaps, and to 0.5% in the narrower. In one more it ended in another electronic state, and was 55% higher. A barrier that rests on an extended curve is rough. Searching 61 defects again, with three times the random moves, found a lower state at 7 of their 183 stable charges (4%).", "definitions": "Q is the mass-weighted distance along the straight line from the higher charge's minimum (x = 0) to the lower's (x = 1). A charge's relaxation energy is its energy at the other's structure above its own minimum. Its phonon energy is from the cell's curvature along Q about that minimum, and its Huang–Rhys factor counts the phonons in its relaxation. A barrier on the curves is the least classical energy at which the two states meet, with the carrier at its band's edge. Tunnelling or a crossing off the line can make a real activation energy far lower, and a repulsive centre's field adds to it. Marcus's is (released − λ)²/4λ, for the mean relaxation energy λ, where the two are within twofold. A capture is inverted if it releases more than the final charge's relaxation energy. Light's energies are vertical ones, between the level and that band's edge. They're given where they lie in the gap and both charges keep the carrier on the defect, and don't show that it glows. A width is at half height, for a Gaussian. It takes one vibration along the line for all those in the cell, and so is narrower than they would give wherever soft and stiff ones both take part. A cross-section is for direct capture by many phonons alone, into one final structure, and is the coefficient over √(3kT/m), with the density-of-states mass. It leaves out capture through excited or hydrogen-like states, other vibrations, Auger capture and light, so a real one can be far larger. The carrier is taken to be in its band, though many oxides trap holes by themselves. A host's atom between the sites, with an empty site beside it, has sometimes just swung aside by about 1 Å, with its bonds whole. A small v is a vacancy.", "notes_with_values_in_HSE06_unless_they_name_another_method": ["In this host HSE06 traps a hole with no defect, about 0.24 eV from its band's edge. So a defect binds one only by as much as its level is deeper than that.", "Some of these results are doubtful; see the notes after them."], "band_gap_eV": {"HSE06": 4.21, "DD-r²SCAN": 5.54, "HISS": 5.39, "r²SCAN": 3.02}, "level_above_valence_band_eV": {"HSE06": 3.88, "DD-r²SCAN": 4.75, "HISS": 4.68, "r²SCAN": 2.99}, "distance_between_the_minima_u½Å": {"HSE06": 3.11, "DD-r²SCAN": 3.14, "HISS": 3.22, "r²SCAN": 2.98}, "longest_move_of_an_atom_Å": {"HSE06": 0.3, "DD-r²SCAN": 0.31, "HISS": 0.32, "r²SCAN": 0.29}, "part_of_each_relaxation_energy_from_ions_beyond_the_cell_eV": 0.3, "states": [{"charge": -1, "net_spin_μB": 1, "structure_in_HSE06": "One C lies on a 4-fold site of O, with 4 Ga at 1.93 to 1.96 Å. A 3-fold site of O is empty, 2.41 Å from the C.", "relaxation_energy_eV": {"HSE06": 1.08, "DD-r²SCAN": 1.17, "HISS": 1.25, "r²SCAN": 0.96}, "phonon_energy_meV": {"HSE06": 27, "DD-r²SCAN": 28, "HISS": 28, "r²SCAN": 26}, "Huang_Rhys_factor": {"HSE06": 33.0, "DD-r²SCAN": 35.0, "HISS": 37.0, "r²SCAN": 30.0}}, {"charge": -2, "net_spin_μB": 0, "structure_in_HSE06": "One C lies on a 4-fold site of O, with 4 Ga at 1.91 to 1.95 Å. A 3-fold site of O is empty, 2.45 Å from the C.", "relaxation_energy_eV": {"HSE06": 1.01, "DD-r²SCAN": 1.1, "HISS": 1.18, "r²SCAN": 0.87}, "phonon_energy_meV": {"HSE06": 27, "DD-r²SCAN": 27, "HISS": 28, "r²SCAN": 26}, "Huang_Rhys_factor": {"HSE06": 30.0, "DD-r²SCAN": 33.0, "HISS": 35.0, "r²SCAN": 26.0}}], "electron_capture": {"reaction": "C_O–v_O(-1) + e⁻ → C_O–v_O(-2)", "centre": "repulsive", "energy_released_eV": {"HSE06": 0.33, "DD-r²SCAN": 0.79, "HISS": 0.71, "r²SCAN": 0.03}, "barrier_on_the_curves_eV": {"DD-r²SCAN": 0.03, "HISS": 0.05}, "Marcus's_barrier_eV": {"HSE06": 0.12, "DD-r²SCAN": 0.03, "HISS": 0.05, "r²SCAN": 0.22}, "absorbed_light_that_frees_the_carrier_eV": {"HSE06": 1.41, "DD-r²SCAN": 1.96, "HISS": 1.96, "r²SCAN": 0.99}, "direct_multiphonon_cross_section_at_300_K_cm²": {"HSE06": 4e-17, "DD-r²SCAN": 2.5e-15, "HISS": 8.9e-16, "r²SCAN": 6.5e-19}, "its_range_among_the_hybrids_in_decades": 1.8, "in_HSE06": {"coupling_eV_per_u½Å": 0.14, "coupling_taken_at": "C_O–v_O(-2)", "Sommerfeld_factor_at_300_K": 0.029, "coefficient_at_300_K_cm³_per_s": 9.1e-10, "cross_section_cm²": {"150 K": 1.5e-18, "450 K": 1.8e-16}, "its_activation_energy_near_300_K_eV": 0.11}}, "hole_capture": {"reaction": "C_O–v_O(-2) + h⁺ → C_O–v_O(-1)", "centre": "attractive", "energy_released_eV": {"HSE06": 3.88, "DD-r²SCAN": 4.75, "HISS": 4.68, "r²SCAN": 2.99}, "barrier_rests_on_an_extended_curve_in": "HSE06, DD-r²SCAN, HISS and r²SCAN", "barrier_on_the_curves_eV": {"HSE06": "over 2.5", "DD-r²SCAN": "over 2.5", "HISS": "over 2.5"}, "Marcus's_barrier_eV": {"HSE06": 1.93, "DD-r²SCAN": "over 2.5", "HISS": 2.48, "r²SCAN": 1.18}, "emitted_light_eV": {"HSE06": 2.8, "DD-r²SCAN": 3.58, "HISS": 3.43, "r²SCAN": 2.03}, "its_width_at_0_K_eV": {"HSE06": 0.48, "DD-r²SCAN": 0.5, "HISS": 0.51, "r²SCAN": 0.46}, "doubts_on_the_cross_section": "In HSE06 the capture releases over three times its relaxation energy, where one vibration gives far too little, and other routes usually take over. An attractive centre often captures much faster through its hydrogen-like states.", "direct_multiphonon_cross_section_at_300_K_cm²": {"HSE06": "under 1e-24", "DD-r²SCAN": "under 1e-24", "HISS": "under 1e-24", "r²SCAN": "under 1e-24"}, "in_HSE06": {"coupling_eV_per_u½Å": 0.0015, "coupling_taken_at": "C_O–v_O(-1)", "Sommerfeld_factor_at_300_K": 56.0}}, "agreement_between_methods": {"the_level_lies": {"in the gap's upper half": "HSE06, DD-r²SCAN, HISS and r²SCAN"}, "the_lower_barrier_on_the_curves_is": {"the electron's": "HSE06, DD-r²SCAN, HISS and r²SCAN"}, "the_electron's_capture_is": {"not inverted": "HSE06, DD-r²SCAN, HISS and r²SCAN"}, "the_hole's_capture_is": {"inverted": "HSE06, DD-r²SCAN, HISS and r²SCAN"}, "range_of_λ_among_the_hybrids_as_percent_of_its_mean": 15}, "atoms_in_HSE06": {"orbital_that_takes_the_carrier": "By Löwdin's projections at x = 0.5 and one k-point, which can make like atoms differ, it has 45% on Ga1 (mostly s), 8% on C1 (mostly p), 5% on O2 (mostly p) and 5% on O1 (mostly p), and 5% on the half of the atoms that is furthest from the defect.", "bonds_and_near_distances_that_change_most_Å_from_-1_to_-2": ["Ga1–Ga4 3.481 → 3.110", "Ga1–Ga3 3.479 → 3.121", "Ga1–O5 1.893 → 2.068", "Ga4–Ga3 3.262 → 3.122", "Ga1–O2 1.857 → 1.965", "Ga1–O1 1.858 → 1.964", "O3–Ga4 1.982 → 2.071", "O4–Ga3 1.983 → 2.069", "O2–Ga6 1.938 → 1.899"], "shortest_distances_between_a_vacancy's_neighbours_Å": ["Ga–Ga 3.26 → 3.12 (3.04 in the perfect crystal)", "Ga–Ga 3.48 → 3.11 (3.30 in the perfect crystal)", "Ga–Ga 3.48 → 3.12 (3.30 in the perfect crystal)"], "columns": "atom | place at x = 0, in Å from the defect's middle | move to x = 1, in Å | moments at x = 0 and 1, in μB | Bader charges likewise", "nearest_atoms": ["C1 | 0.22 0.00 -1.18 | 0.01 0.00 -0.03 | 0.04 0.00 | -1.59 -1.60", "Ga1 | 0.21 0.00 2.92 | -0.06 -0.01 -0.30 | 0.47 0.00 | 1.37 0.89", "Ga2 | 1.58 0.00 -2.56 | 0.01 0.01 -0.01 | 0.01 0.00 | 1.75 1.73", "Ga5 | -1.52 0.00 -2.07 | 0.01 0.00 -0.02 | 0.01 0.00 | 1.85 1.83", "O1 | 1.24 -1.50 3.26 | 0.01 0.02 0.03 | 0.07 0.00 | -1.33 -1.34", "O2 | 1.25 1.51 3.26 | 0.01 -0.02 0.02 | 0.07 0.00 | -1.33 -1.34", "O3 | 0.31 -3.15 -1.42 | -0.01 0.01 0.02 | 0.00 0.00 | -1.35 -1.36", "O4 | 0.31 3.15 -1.43 | -0.01 -0.01 0.02 | 0.00 0.00 | -1.35 -1.36", "O5 | -1.11 -0.01 4.28 | -0.01 0.00 -0.02 | 0.05 0.00 | -1.34 -1.35", "Ga6 | 3.16 1.52 3.58 | -0.03 -0.01 0.00 | 0.01 0.00 | 2.04 2.04"]}, "curves_in_HSE06": {"columns": "x | Q in u½Å | the cell's energy in eV above its own minimum, of C_O–v_O(-1) | of C_O–v_O(-2). Brackets mark a point that the curve leaves out, as one charge's electrons are changing their state there or before it, and a dash one that wasn't obtained.", "points": ["-2.26 | -7.02 | 2.512 | –", "-1.38 | -4.30 | 1.294 | (2.539)", "-0.87 | -2.70 | 0.580 | (1.877)", "-0.42 | -1.29 | 0.139 | (1.260)", "0.00 | 0.00 | 0.000 | 0.709", "0.25 | 0.78 | 0.051 | 0.421", "0.50 | 1.55 | 0.203 | 0.195", "0.75 | 2.33 | 0.450 | 0.050", "1.00 | 3.11 | 0.785 | 0.000", "1.42 | 4.41 | 1.507 | 0.149", "1.84 | 5.71 | (2.357) | 0.606", "2.27 | 7.05 | – | 1.405", "2.72 | 8.44 | – | 2.611"]}, "host_crystal": {"primitive_cell_Å": ["0.0000 3.0398 0.0000", "-1.3888 0.0000 5.6410", "6.1283 -1.5199 0.0022"], "supercell_matrix": [[-2, -2, -1], [-4, 1, 0], [1, -1, -2]], "nearest_image_Å": 12.6, "means_over_directions_in_r²SCAN": {"optical_permittivity": 3.78, "static_permittivity": 11.0, "mean_longitudinal_optical_phonon_meV": 80}, "masses_of_one_band_and_valley_in_HSE06": {"electron": {"density_of_states": 0.27, "harmonic_mean": 0.27}, "hole": {"density_of_states": 3.7, "harmonic_mean": 3.6}}}, "notes_on_the_results": {"notes_with_values_in_HSE06_unless_they_name_another_method": ["C_O–v_O(-1) is never the lowest charge (a negative U), by at least 0.15 eV: 0 and -2 are equal at 3.73 eV from the valence band's edge, though their lowest states and its own aren't all on one kind of site.", "This C_O–v_O(-2) lies 0.30 eV above the lowest that was found at that charge, which lies on site 2 of O's 3 kinds (4 Ga at a mean 2.01 Å in the crystal) and site 3 of O's 3 kinds (3 Ga at a mean 1.87 Å in the crystal). The level between the two charges' lowest states, which needs a change of site, is at 3.58 eV from the valence band's edge."]}, "run_times": ["HSE06 relaxation and search for lower electronic states in our DFT code, 4 runs (169 atoms): 23 to 57 s each on one H100.", "HSE06 in our DFT code: both charges' relaxations, the points of both curves, and the searches for lower electronic states (169 atoms): 185 s on one H100.", "HSE06 relaxation of the perfect supercell, and band edges in the primitive cell, in our DFT code (170 atoms): 19 s on one H200.", "HSE06 electron–phonon couplings with the band edges in our DFT code (169 atoms): 177 s on one H100.", "DD-r²SCAN in our DFT code: both charges' relaxations, the points of both curves, and the searches for lower electronic states (169 atoms): 285 s on one H100.", "DD-r²SCAN relaxation of the perfect supercell, and band edges in the primitive cell, in our DFT code (170 atoms): 17 s on one H200.", "HISS in our DFT code: both charges' relaxations, the points of both curves, and the searches for lower electronic states (169 atoms): 248 s on one H100.", "HISS relaxation of the perfect supercell, and band edges in the primitive cell, in our DFT code (170 atoms): 51 s on one H200.", "r²SCAN in our DFT code: both charges' relaxations, the points of both curves, and the searches for lower electronic states (169 atoms): 1,047 s on 32 vCPUs (AMD EPYC 9755).", "r²SCAN relaxation of the perfect supercell, and band edges in the primitive cell, in our DFT code (170 atoms): 20 s on 32 vCPUs (AMD EPYC)."]}